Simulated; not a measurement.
{"formula": "ZnBeTe2", "space_group": "I-42d", "property": "surface energy and band edges", "of": {"face": "(1 1 0)", "termination": "Te, with ZnBe at 0.11 Å beneath it as cut"}, "method": {"name": "r²SCAN+rVV10 on a slab, with HSE06 for the band edges that are marked so", "program": "dft", "known_error": "In our tests on ten faces, ionisation energies were on average 0.4 eV off in HSE06 and 0.8 in r²SCAN, and up to 1.1 and 1.7 too low (MgO), and seven faces' affinities 0.3 and 0.4 eV off on average, and up to 0.9 and 1.2; the surface energy is untested."}, "notes": ["The band edges are the crystal's own, and leave out the face's states in the gap.", "The cut breaks 4.1 Be–Te (2.45 Å) and 4.1 Zn–Te (2.63 Å) bonds per nm², for the two new faces together.", "The slab is bare and stoichiometric. A learned potential (PET-OMat) chose its cut and starting positions, from which r²SCAN+rVV10 relaxed it, with its middle held. A reconstruction may have been missed.", "The remaining notes are on the crystal's structure and ground state.", "The gap in r²SCAN+rVV10 is typically 20 to 30% too narrow, by our tests.", "With spin–orbit coupling a gap in r²SCAN+rVV10 is usually too narrow, so it needn't be nearer the real one than the gap without."], "values": {"surface_energy_J_per_m2": 0.5, "ionisation_energy_eV": 5.42, "electron_affinity_eV": 3.11, "ionisation_energy_hse06_eV": 5.66, "electron_affinity_hse06_eV": 2.88, "gap_at_face_eV": 2.17, "empty_surface_states_below_conduction_bottom_eV": 0.15, "tensile_surface_stress_averaged_over_directions_N_per_m": 0.4, "outer_atoms_move_out_from_slab_middle_A": {"Te": 0.18}}, "structure": {"cell": {"a": 5.872, "c": 11.636}, "sites": [["Zn", "4a", 0, 0, 0], ["Be", "4b", 0, 0, 0.5], ["Te", "8d", 0.276, 0.25, 0.125]], "relaxed_in": "r²SCAN+rVV10", "starting_structure": "a calculated one from the Alexandria database", "slab": {"atoms": 40, "thickness_A": 20.8, "surface_cell": {"a": 7.15, "b": 7.15, "gamma": 109.0}}}, "ground_state": {"method": "r²SCAN+rVV10", "program": "dft", "energy_above_hull_meV_per_atom": 6, "magnetic_order": "none"}, "notes_on_the_results": {"notes": ["The values leave out spin–orbit coupling, which takes the crystal's gap from 2.32 to 2.03 eV, and can move both band edges."]}, "run_times": {"this_property": ["The learned potential PET-OMat, first guess at the structure, which DFT may not use (8 atoms): 9 s on 4 vCPUs (Intel Xeon).", "The learned potential PET-OMat, screening and relaxations of candidate slabs, 3 runs (at most 128 atoms): from 39 s (1 face) to 3.6 min (13 faces) on 16 vCPUs (AMD EPYC), summing to 6.0 min.", "r²SCAN+rVV10 relaxation in a fixed cell, 10 runs (cell with vacuum): from 19 s (24 atoms, 9 k-points, 4 steps) to 1.7 min (48 atoms, 6 k-points, 12 steps) on 16 vCPUs (AMD EPYC), summing to 8.4 min.", "r²SCAN+rVV10 single point, 6 runs: from 10 s (8 atoms, 54 k-points) to 35 s (24 atoms, 9 k-points, cell with vacuum) on 4 vCPUs (AMD EPYC), summing to 2.1 min.", "r²SCAN+rVV10 single point, 18 runs: from 16 s (48 atoms, 3 k-points, cell with vacuum) to 3.4 min (64 atoms, 40 k-points, cell with vacuum) on 16 vCPUs (AMD EPYC), summing to 17 min.", "r²SCAN+rVV10 single point with band energies, 5 runs (cell with vacuum): from 62 s (40 atoms, 9 k-points, bands at 20 k-points) to 2.3 min (64 atoms, 8 k-points, bands at 18 k-points) on 16 vCPUs (AMD EPYC), summing to 9.4 min.", "r²SCAN+rVV10 single point with band energies, 2 runs (8 atoms, bands at 1 k-point): 7 s (75 k-points) and 8 s (32 k-points) on 4 vCPUs (AMD EPYC).", "HSE06 single point with band energies (8 atoms, 75 k-points, bands at 3 k-points): 20 s on 16 vCPUs (AMD EPYC).", "HSE06 single point, 5 runs (cell with vacuum): from 37 s (24 atoms, 4 k-points) to 1.8 min (48 atoms, 4 k-points) on 16 vCPUs (AMD EPYC), summing to 7.1 min.", "Together these used 13 vCPU-hours.", "These runs were for 5 cuts of its faces together."]}}